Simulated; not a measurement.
{"material": "P4/nmm ZrSiSe(001) on P2₁/m MoTe₂(001)", "family": "joints between two conductors", "design": {"substrate": "MoTe2 P2_1/m", "film": "ZrSiSe", "fit": 1}, "method": "One abrupt interface between two stoichiometric slabs in vacuum, at 0 K, with the film strained to the substrate. Indices are on the axes of each space group's standard setting. Each crystal was relaxed beforehand in r²SCAN+rVV10 in VASP. The learned potential PET-MAD ranked its faces and endings, and with D3 chose the arrangement, and but for magnetic metals and some other magnets set the film's thinning and inner displacements and each slab's far face, which DFT holds as they are. r²SCAN+rVV10 in our DFT code (PAW, 480 eV, dipole correction) relaxed up to 6 Å on each side of the interface, and the same atoms of each slab alone, for up to three pairs of endings. The values are those of the pair with the highest work of separation less the cost of its two cuts, which is the potential's less what the bare slabs gain in DFT.", "check_against_measurements": {"summary": "The works were compared with published values for 30 pairs. The 6 pairs of solid elements, whose values rest on estimated surface energies, were 0.27 J/m² off (root mean square), but the 24 of a metal on a carbide, nitride or boride, mostly measured as liquid drops and then raised by 28% (the median by which the solid metals' calculated surface energies exceed their liquids' measured surface tensions), were 1.3 J/m² too high on average, and their differences hardly beat predicting none (1.15 against 1.26 J/m²). The work functions of 41 faces, nearly all of elements, were 0.31 eV off, and 0.11 eV too low on average. Works between other compounds, and the distance, are unchecked. About a fifth of the library was added after this comparison: most of its magnets, ordered alloys and semimetals, every crystal of over 24 atoms, and those with Pr, Nd or a noble gas.", "properties": {"work of separation": {"bar": "missed, with an error in a change of 1.18 J/m², against a bar of 0.45 and 1.44 for predicting no change", "least_change_taken_as_resolved": "1.45 J/m²"}, "contact potential": {"bar": "missed, with an error in a change of 0.41 eV, against a bar of 0.30 and 0.82 for predicting no change", "least_change_taken_as_resolved": "0.45 eV"}}}, "warnings": ["Nothing tests how far the two crystals would react in time, or whether this interface could be grown. Other faces, endings or oxygen contents can give very different values."], "caution": "Some of these results are doubtful; see the notes after them.", "substrate": {"formula": "MoTe2", "space_group": "P2_1/m", "lattice_lengths_A": [6.331, 3.497, 14.167], "face": "(001)", "cells_in_the_ending": 1, "outer_planes_before_relaxing": "Te, Te at 0.6 Å, Mo₂ at 2.1 Å", "on_the_relaxed_bare_face": "each element's outermost atom lies at a depth of 0.0 Å for Te and 1.9 Å for Mo", "bare_work_function_eV": 4.74}, "film": {"formula": "ZrSiSe", "space_group": "P4/nmm", "lattice_lengths_A": [3.61, 3.61, 8.538], "face": "(001)", "cells_in_the_ending": 1, "outer_planes_before_relaxing": "Se, Zr at 1.0 Å", "on_the_relaxed_bare_face": "each element's outermost atom lies at a depth of 0.0 Å for Se, 1.1 Å for Zr and 3.3 Å for Si", "note": "The lattice lengths are the unstrained crystal's, and the bare levels the strained film's.", "bare_work_function_eV": 4.94}, "fit": "10 cells of ZrSiSe(001) on 6 of MoTe₂(001), with [010] along [1-10], in 132.8 Å² and 192 atoms; the film is strained by +3.1% and −1.1% in the plane and −1.1% along its normal", "values": {"work_of_separation_J_per_m2": 0.29, "shortest_distance_across_A": 3.53, "contact_potential_eV": 0.2}, "standard_errors": {"contact_potential_eV": 0.01, "shortest_distance_across_A": 0.01}, "definitions": {"work_of_separation_J_per_m2": "The energy to part the interface into two relaxed slabs, with the film still strained.", "shortest_distance_across_A": "The shortest distance between an atom of the substrate and one of the film.", "contact_potential_eV": "The film's work function less the substrate's, on the bare faces that join.", "standard_errors": "Rough allowances for tied endings, a field in a slab, charge in r²SCAN's bands or a semimetal's gap on the k-mesh. They aren't statistical, and leave out the method's own error."}, "search": ["the learned potential PET-MAD, with D3's dispersion, relaxed 32 placings of 2 pairs of endings, and has a work of separation of 0.35 J/m² for this one", "MoTe₂ ends, before relaxing and in one cell of its face, in Te, Te at 0.6 Å, Mo₂ at 2.1 Å", "ZrSiSe ends, before relaxing and in one cell of its face, in Se, Zr at 1.0 Å"], "other_endings": ["in the same DFT with MoTe₂ ending in another arrangement of the same planes, which ranks 0.00 J/m² behind: contact potential +0.17 eV and work of separation 0.29 J/m², with a bare work function of 4.77 eV for MoTe₂ and Se–Te nearest across (its joined cell's furthest atom, of Te, moved 0.26 Å)", "another pair of endings ties with the first, in this ranking or in the potential's alone, so its values could have come first"], "bonding": "shortest distance across 3.53 Å (Se–Te, the film's atom first); contacts within 1.17 times their covalent radii and 0.7 Å of both atoms' shortest: none", "structure": {"cell_A": [[3.497, 6.331, 0.0], [-17.486, 6.331, 0.0], [0.0, 0.0, 43.2]], "symbols": "Te Te Mo Mo Te Te Te Te Mo Mo Te Te Te Te Mo Mo Te Te Te Te Mo Mo Te Te Te Te Mo Mo Te Te Te Te Mo Mo Te Te Te Te Mo Mo Te Te Te Te Mo Mo Te Te Te Te Mo Mo Te Te Te Te Mo Mo Te Te Te Te Mo Mo Te Te Te Te Mo Mo Te Te Se Zr Si Si Zr Se Se Zr Si Si Zr Se Se Zr Si Si Zr Se Se Zr Si Si Zr Se Se Zr Si Si Zr Se Se Zr Si Si Zr Se Se Zr Si Si Zr Se Se Zr Si Si Zr Se Se Zr Si Si Zr Se Se Zr Si Si Zr Se Se Zr Si Si Zr Se Se Zr Si Si Zr Se Se Zr Si Si Zr Se Se Zr Si Si Zr Se Se Zr Si Si Zr Se Se Zr Si Si Zr Se Se Zr Si Si Zr Se Se Zr Si Si Zr Se Se Zr Si Si Zr Se Se Zr Si Si Zr Se", "substrate_atoms": 72, "positions_from_the_learned_potential_A": [[-11.37, 9.96, 7.03], [-13.11, 6.77, 7.6], [-13.11, 10.63, 8.97], [-11.37, 8.34, 9.18], [-14.87, 5.86, 10.52], [-13.11, 9.0, 11.13], [-16.65, 6.39, 13.96], [-11.37, 9.59, 14.48], [-14.86, 5.72, 15.85], [-13.07, 7.99, 16.02], [-13.07, 10.46, 17.44], [-11.36, 7.28, 17.98], [-7.87, 9.96, 7.03], [-9.62, 6.77, 7.6], [-9.62, 10.63, 8.97], [-7.87, 8.34, 9.18], [-11.37, 5.86, 10.52], [-9.62, 9.0, 11.13], [-13.13, 6.36, 13.88], [-7.86, 9.55, 14.5], [-11.37, 5.7, 15.82], [-9.65, 7.99, 16.01], [-9.62, 10.46, 17.4], [-7.91, 7.39, 17.97], [-7.87, 3.63, 7.03], [-6.12, 6.77, 7.6], [-9.62, 4.3, 8.97], [-4.37, 8.34, 9.18], [-7.88, 5.86, 10.52], [-6.12, 9.0, 11.13], [-9.6, 6.33, 13.88], [-7.85, 3.22, 14.55], [-7.87, 5.71, 15.87], [-6.11, 7.99, 16.06], [-9.63, 4.15, 17.42], [-4.44, 7.34, 18.09], [-4.37, 3.63, 7.03], [-2.62, 6.77, 7.6], [-6.12, 4.3, 8.97], [-4.37, 2.01, 9.18], [-4.38, 5.86, 10.52], [-6.12, 2.67, 11.13], [-6.09, 6.32, 13.95], [-4.37, 3.22, 14.64], [-4.39, 5.7, 15.96], [-2.66, 7.99, 16.16], [-6.17, 4.16, 17.53], [-0.89, 7.37, 18.11], [-14.86, 9.96, 7.03], [-16.61, 6.77, 7.6], [0.88, 4.3, 8.97], [-14.87, 8.34, 9.18], [2.62, 5.86, 10.52], [0.87, 2.67, 11.13], [0.85, 6.37, 14.03], [-14.89, 9.58, 14.58], [2.62, 5.7, 15.95], [0.84, 1.67, 16.12], [0.88, 4.13, 17.55], [-14.8, 7.35, 17.98], [-0.87, 3.63, 7.03], [0.87, 6.77, 7.6], [-2.62, 4.3, 8.97], [-0.88, 2.01, 9.18], [-0.88, 5.86, 10.52], [-2.62, 2.67, 11.13], [-2.61, 6.35, 14.03], [-0.89, 3.25, 14.62], [-0.88, 5.71, 15.99], [-2.6, 1.66, 16.18], [-2.63, 4.15, 17.57], [-0.85, 0.95, 18.13], [-8.42, 9.12, 36.17], [-5.97, 9.75, 35.06], [-6.84, 8.16, 32.92], [-11.04, 4.36, 32.93], [-8.42, 9.11, 30.78], [-5.97, 9.74, 29.77], [-8.42, 9.11, 27.64], [-5.97, 9.74, 26.63], [-6.84, 8.16, 24.49], [-11.04, 4.36, 24.49], [-8.41, 9.11, 22.35], [-5.97, 9.73, 21.23], [-10.17, 5.95, 36.17], [-7.72, 6.58, 35.06], [-8.59, 5.0, 32.92], [-9.29, 7.53, 32.93], [-10.16, 5.94, 30.78], [-7.72, 6.58, 29.77], [-10.17, 5.94, 27.64], [-7.72, 6.58, 26.63], [-8.6, 4.99, 24.48], [-9.29, 7.53, 24.49], [-10.18, 5.94, 22.35], [-7.72, 6.56, 21.3], [-11.57, 11.02, 36.17], [-12.61, 5.32, 35.06], [-9.99, 10.06, 32.92], [-14.19, 6.26, 32.93], [-11.56, 11.01, 30.78], [-12.61, 5.31, 29.77], [-11.57, 11.01, 27.64], [-12.62, 5.31, 26.63], [-9.99, 10.06, 24.48], [-14.19, 6.26, 24.49], [-11.57, 11.01, 22.35], [-12.62, 5.33, 21.22], [-13.31, 7.85, 36.17], [-10.87, 8.48, 35.06], [-11.74, 6.9, 32.92], [-12.44, 9.43, 32.93], [-13.31, 7.84, 30.78], [-10.86, 8.48, 29.77], [-13.31, 7.84, 27.64], [-10.87, 8.48, 26.63], [-11.74, 6.9, 24.48], [-12.44, 9.43, 24.49], [-13.31, 7.85, 22.35], [-10.86, 8.5, 21.26], [2.77, 6.58, 36.17], [-15.76, 7.22, 35.06], [-13.14, 11.96, 32.92], [0.15, 1.83, 32.93], [2.78, 6.58, 30.78], [-15.76, 7.21, 29.77], [2.77, 6.58, 27.64], [-15.76, 7.21, 26.63], [-13.14, 11.96, 24.49], [0.15, 1.83, 24.49], [2.76, 6.58, 22.35], [-15.78, 7.21, 21.3], [1.02, 3.42, 36.17], [-14.01, 10.38, 35.06], [-14.89, 8.8, 32.92], [1.9, 5.0, 32.93], [1.03, 3.41, 30.78], [-14.01, 10.38, 29.77], [1.02, 3.41, 27.64], [-14.01, 10.38, 26.63], [-14.89, 8.8, 24.48], [1.9, 5.0, 24.49], [1.02, 3.42, 22.34], [-14.02, 10.37, 21.23], [-3.87, 2.15, 36.17], [-1.42, 2.78, 35.06], [-2.3, 1.2, 32.92], [-3.0, 3.73, 32.93], [-3.87, 2.15, 30.78], [-1.42, 2.78, 29.77], [-3.87, 2.15, 27.64], [-1.42, 2.78, 26.63], [-2.3, 1.2, 24.49], [-3.0, 3.73, 24.49], [-3.87, 2.15, 22.35], [-1.43, 2.79, 21.24], [-2.12, 5.32, 36.17], [0.33, 5.95, 35.06], [-0.55, 4.36, 32.92], [-1.25, 6.9, 32.93], [-2.12, 5.31, 30.78], [0.33, 5.95, 29.77], [-2.12, 5.31, 27.64], [0.32, 5.94, 26.63], [-0.55, 4.36, 24.48], [-1.25, 6.89, 24.49], [-2.13, 5.32, 22.34], [0.33, 5.94, 21.25], [-7.02, 4.05, 36.17], [-4.57, 4.68, 35.06], [-5.44, 3.1, 32.92], [-6.14, 5.63, 32.93], [-7.02, 4.05, 30.78], [-4.57, 4.68, 29.77], [-7.02, 4.05, 27.64], [-4.57, 4.68, 26.63], [-5.44, 3.1, 24.49], [-6.14, 5.63, 24.49], [-7.02, 4.04, 22.35], [-4.57, 4.68, 21.22], [-5.27, 7.22, 36.17], [-2.82, 7.85, 35.06], [-3.69, 6.26, 32.92], [-4.4, 8.8, 32.93], [-5.27, 7.21, 30.78], [-2.82, 7.84, 29.77], [-5.27, 7.21, 27.64], [-2.82, 7.84, 26.63], [-3.69, 6.26, 24.48], [-4.4, 8.79, 24.49], [-5.27, 7.21, 22.35], [-2.81, 7.85, 21.27]], "relaxed_positions_A": [[-11.37, 9.96, 7.03], [-13.11, 6.77, 7.6], [-13.11, 10.63, 8.97], [-11.37, 8.34, 9.18], [-14.87, 5.86, 10.52], [-13.11, 9.0, 11.13], [-16.65, 6.29, 14.05], [-11.37, 9.5, 14.57], [-14.84, 5.64, 15.94], [-13.11, 7.93, 16.11], [-13.07, 10.38, 17.53], [-11.36, 7.26, 18.04], [-7.87, 9.96, 7.03], [-9.62, 6.77, 7.6], [-9.62, 10.63, 8.97], [-7.87, 8.34, 9.18], [-11.37, 5.86, 10.52], [-9.62, 9.0, 11.13], [-13.12, 6.27, 13.96], [-7.85, 9.48, 14.57], [-11.35, 5.63, 15.9], [-9.64, 7.93, 16.09], [-9.62, 10.39, 17.48], [-7.91, 7.34, 18.06], [-7.87, 3.63, 7.03], [-6.12, 6.77, 7.6], [-9.62, 4.3, 8.97], [-4.37, 8.34, 9.18], [-7.88, 5.86, 10.52], [-6.12, 9.0, 11.13], [-9.58, 6.24, 13.97], [-7.83, 3.15, 14.65], [-7.86, 5.64, 15.96], [-6.12, 7.93, 16.16], [-9.64, 4.09, 17.51], [-4.44, 7.31, 18.17], [-4.37, 3.63, 7.03], [-2.62, 6.77, 7.6], [-6.12, 4.3, 8.97], [-4.37, 2.01, 9.18], [-4.38, 5.86, 10.52], [-6.12, 2.67, 11.13], [-6.07, 6.24, 14.05], [-4.36, 3.15, 14.72], [-4.37, 5.63, 16.06], [-2.65, 7.93, 16.26], [-6.17, 4.09, 17.62], [-0.89, 7.32, 18.22], [-14.86, 9.96, 7.03], [-16.61, 6.77, 7.6], [0.88, 4.3, 8.97], [-14.87, 8.34, 9.18], [2.62, 5.86, 10.52], [0.87, 2.67, 11.13], [0.86, 6.29, 14.12], [-14.89, 9.51, 14.65], [2.64, 5.63, 16.04], [0.85, 1.59, 16.22], [0.89, 4.06, 17.63], [-14.81, 7.28, 18.09], [-0.87, 3.63, 7.03], [0.87, 6.77, 7.6], [-2.62, 4.3, 8.97], [-0.88, 2.01, 9.18], [-0.88, 5.86, 10.52], [-2.62, 2.67, 11.13], [-2.6, 6.26, 14.13], [-0.89, 3.18, 14.72], [-0.86, 5.64, 16.09], [-2.63, 1.6, 16.28], [-2.63, 4.09, 17.66], [-0.85, 0.92, 18.2], [-8.43, 9.11, 36.4], [-5.98, 9.74, 35.29], [-6.85, 8.15, 33.15], [-11.05, 4.35, 33.15], [-8.42, 9.1, 31.01], [-5.97, 9.73, 29.99], [-8.43, 9.1, 27.87], [-5.98, 9.73, 26.86], [-6.85, 8.15, 24.7], [-11.05, 4.35, 24.71], [-8.42, 9.1, 22.57], [-5.98, 9.72, 21.44], [-10.17, 5.94, 36.4], [-7.73, 6.57, 35.29], [-8.6, 4.99, 33.15], [-9.3, 7.52, 33.15], [-10.17, 5.93, 31.01], [-7.72, 6.57, 29.99], [-10.17, 5.93, 27.87], [-7.73, 6.57, 26.86], [-8.6, 4.98, 24.7], [-9.3, 7.52, 24.71], [-10.18, 5.93, 22.57], [-7.72, 6.54, 21.5], [-11.57, 11.01, 36.4], [-12.62, 5.31, 35.29], [-10.0, 10.05, 33.15], [-14.19, 6.25, 33.15], [-11.57, 11.0, 31.01], [-12.62, 5.3, 29.99], [-11.57, 11.0, 27.87], [-12.62, 5.3, 26.86], [-10.0, 10.05, 24.7], [-14.2, 6.25, 24.71], [-11.57, 11.0, 22.56], [-12.63, 5.32, 21.43], [-13.32, 7.84, 36.4], [-10.87, 8.47, 35.29], [-11.75, 6.89, 33.15], [-12.45, 9.42, 33.15], [-13.32, 7.83, 31.01], [-10.87, 8.47, 29.99], [-13.32, 7.83, 27.87], [-10.87, 8.47, 26.86], [-11.75, 6.88, 24.7], [-12.45, 9.42, 24.71], [-13.32, 7.84, 22.57], [-10.86, 8.48, 21.47], [2.77, 6.57, 36.4], [-15.77, 7.2, 35.29], [-13.14, 11.95, 33.15], [0.14, 1.82, 33.15], [2.77, 6.57, 31.01], [-15.77, 7.2, 29.99], [2.77, 6.57, 27.87], [-15.77, 7.2, 26.86], [-13.15, 11.95, 24.7], [0.14, 1.82, 24.71], [2.76, 6.56, 22.57], [-15.79, 7.2, 21.5], [1.02, 3.41, 36.4], [-14.02, 10.37, 35.29], [-14.89, 8.79, 33.15], [1.89, 4.99, 33.15], [1.02, 3.4, 31.01], [-14.02, 10.37, 29.99], [1.02, 3.4, 27.87], [-14.02, 10.37, 26.86], [-14.9, 8.78, 24.7], [1.89, 4.98, 24.71], [1.01, 3.4, 22.56], [-14.02, 10.36, 21.44], [-3.88, 2.14, 36.4], [-1.43, 2.77, 35.29], [-2.3, 1.19, 33.15], [-3.0, 3.72, 33.15], [-3.88, 2.14, 31.01], [-1.43, 2.77, 29.99], [-3.88, 2.14, 27.87], [-1.43, 2.77, 26.86], [-2.31, 1.19, 24.7], [-3.0, 3.72, 24.71], [-3.87, 2.14, 22.56], [-1.44, 2.78, 21.45], [-2.13, 5.31, 36.4], [0.32, 5.94, 35.29], [-0.55, 4.35, 33.15], [-1.25, 6.89, 33.15], [-2.13, 5.3, 31.01], [0.32, 5.94, 29.99], [-2.13, 5.3, 27.87], [0.32, 5.93, 26.86], [-0.56, 4.35, 24.7], [-1.25, 6.88, 24.71], [-2.13, 5.3, 22.56], [0.32, 5.93, 21.46], [-7.03, 4.04, 36.4], [-4.58, 4.67, 35.29], [-5.45, 3.09, 33.15], [-6.15, 5.62, 33.15], [-7.02, 4.04, 31.01], [-4.58, 4.67, 29.99], [-7.03, 4.04, 27.87], [-4.58, 4.67, 26.86], [-5.45, 3.09, 24.7], [-6.15, 5.61, 24.71], [-7.02, 4.03, 22.56], [-4.57, 4.67, 21.44], [-5.28, 7.21, 36.4], [-2.83, 7.84, 35.29], [-3.7, 6.25, 33.15], [-4.4, 8.79, 33.15], [-5.28, 7.2, 31.01], [-2.83, 7.83, 29.99], [-5.28, 7.2, 27.87], [-2.83, 7.83, 26.86], [-3.7, 6.25, 24.7], [-4.4, 8.78, 24.71], [-5.28, 7.19, 22.57], [-2.82, 7.84, 21.47]], "largest_force_eV_per_A": 0.077}, "notes_on_the_results": {"warnings": ["MoTe₂ has few states at its Fermi level, which its faces, strain or doping can therefore move, and it's calculated without spin–orbit coupling.", "ZrSiSe has few states at its Fermi level, which its faces, strain or doping can therefore move, and it's calculated without spin–orbit coupling."]}, "run_times": ["structure search with the learned potential PET-MAD and D3 (192 atoms): 247 s on 16 vCPUs (AMD EPYC).", "r²SCAN+rVV10 relaxation of a slab in our DFT code, 5 runs (72 to 192 atoms): 75 to 1,189 s each on 16 vCPUs (AMD EPYC, Intel Xeon).", "r²SCAN+rVV10 single point of a slab in our DFT code, 2 runs (192 atoms): 383 to 846 s each on 60 vCPUs (AMD EPYC, Intel Xeon).", "r²SCAN+rVV10 single point of a slab in our DFT code, 3 runs (72 to 120 atoms): 269 to 490 s each on 16 vCPUs (Intel Xeon)."]}